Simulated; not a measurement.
{"formula": "NbO2", "space_group": "C2/m", "property": "electric field gradients and quadrupole couplings", "method": {"name": "r²SCAN", "program": "dft", "known_error": "In our tests on 74 crystals, 83 quadrupole couplings of various elements lay typically 10% from the measured ones, and within 25% four times in five, though small ones can be far off."}, "notes": ["The gradients are for atoms at rest. Vzz is the tensor's principal value of largest size. A coupling is the size of eQVzz/h, for the isotope's tabulated quadrupole moment Q (Stone, IAEA, INDC(NDS)-0833, 2021). A site's number counts its element's sites in the structure's order."], "caution": "Some of these results are doubtful; see the notes after them.", "values": {"sites": {"Nb1": {"Vzz_1e21_V_per_m2": -6.89, "asymmetry": 0.77, "Vzz_axis": "at 82° to its shortest bond (to O)", "isotope": "93Nb", "quadrupole_coupling_size_MHz": 53.3, "highest_NQR_line_MHz": 8.45}, "Nb2": {"Vzz_1e21_V_per_m2": -7.53, "asymmetry": 0.76, "Vzz_axis": "towards a neighbouring O", "isotope": "93Nb", "quadrupole_coupling_size_MHz": 58.3, "highest_NQR_line_MHz": 9.25}, "O1": {"Vzz_1e21_V_per_m2": -1.79, "asymmetry": 0.34, "isotope": "17O", "quadrupole_coupling_size_MHz": 1.11, "highest_NQR_line_MHz": 0.324}, "O2": {"Vzz_1e21_V_per_m2": -0.87, "asymmetry": 0.29, "isotope": "17O", "quadrupole_coupling_size_MHz": 0.539, "highest_NQR_line_MHz": 0.159}, "O3": {"Vzz_1e21_V_per_m2": 2.82, "asymmetry": 0.19, "isotope": "17O", "quadrupole_coupling_size_MHz": 1.75, "highest_NQR_line_MHz": 0.521}, "O4": {"Vzz_1e21_V_per_m2": -3.41, "asymmetry": 0.44, "isotope": "17O", "quadrupole_coupling_size_MHz": 2.11, "highest_NQR_line_MHz": 0.613}}}, "structure": {"cell": {"a": 13.191, "b": 3.87, "c": 6.842, "beta": 111.56}, "sites": [["Nb", "4i", 0.0892, 0, 0.1561], ["Nb", "4i", 0.1932, 0, 0.7659], ["O", "4i", 0.0641, 0, 0.8335], ["O", "4i", 0.1387, 0, 0.4868], ["O", "4i", 0.2654, 0, 0.1548], ["O", "4i", 0.3611, 0, 0.8276]], "relaxed_in": "r²SCAN", "starting_structure": "a calculated one from the Alexandria database"}, "ground_state": {"method": "r²SCAN", "program": "dft", "energy_above_hull_meV_per_atom": 47, "magnetic_order": "none"}, "notes_on_the_results": {"notes": ["By Löwdin's projections, Nb1's d orbitals hold 3.47 electrons, and dxy + dx²−y² − (dxz + dyz)/2 − dz² is −0.55, with z along the axis of Vzz; Nb2's d orbitals hold 3.13 electrons, and dxy + dx²−y² − (dxz + dyz)/2 − dz² is −0.05, with z along the axis of Vzz. These counts move charge from anions to cations, so they compare only between sites with like neighbours, and to about 0.03 electron. A positive imbalance makes Vzz more positive, but uneven p orbitals, which aren't counted, often outweigh it.", "At O1, O2, O3 and O4, a coarser mesh of k-points may change the gradient by up to a quarter, or by 0.04 × 10²¹ V/m² where it is small.", "The remaining notes are on the crystal's structure and ground state.", "The crystal lies 47 meV per atom above another structure of this formula, one from the Materials Project in space group I4_1/a.", "The ground state's bands, in r²SCAN, touch or overlap only slightly, and that functional can close a real gap."]}, "run_times": {"this_property": ["r²SCAN single point with electric field gradients, 2 runs (12 atoms): 8 s (648 k-points) and 11 s (1,280 k-points) on 16 vCPUs (AMD EPYC).", "r²SCAN single point (12 atoms, 648 k-points): 13 s on 16 vCPUs (AMD EPYC).", "Together these used 8.5 vCPU-minutes."]}}